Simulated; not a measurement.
{"material": "amorphous Zr₇₇Ti₁₆B₇", "nominal_atomic_percent": {"B": 7.0, "Ti": 16.0, "Zr": 77.0}, "how_its_cells_were_made": "The learned potential PET-MAD-S 1.6 cooled 6 melts of about 100 atoms (starting temperature 3700 to 4200 K) at 110 to 1000 K/ps, with its pressure corrected to DFT's, to 45% of their starting temperature, and then to 300 K in a few ps. VASP, in r²SCAN at one k-point, without spin, then relaxed each glass's atoms and volume at 0 K. So fast a quench leaves more disorder than a real glass has, and the composition may really crystallise or unmix.", "cell": "Number 1 of 6. One cell's values scatter about the glass's.", "atoms_in_the_cell": {"B": 6, "Ti": 16, "Zr": 75}, "structure": {"method": "A learned potential's quench, relaxed in r²SCAN by VASP.", "cubic_cell_side_angstrom": 12.743, "positions_angstrom": {"B": [[8.47, 12.31, 3.96], [11.16, 8.5, 3.35], [5.1, 12.68, 11.21], [12.43, 6.03, 9.08], [5.65, 6.73, 6.03], [7.91, 0.59, 2.67]], "Ti": [[0.75, 0.29, 4.63], [6.61, 2.92, 2.92], [11.04, 7.37, 10.4], [6.44, 4.4, 5.93], [7.06, 6.3, 8.04], [3.73, 5.27, 5.89], [10.95, 3.12, 5.99], [8.76, 4.3, 6.94], [4.37, 5.15, 10.68], [6.07, 0.01, 3.92], [11.97, 8.42, 5.59], [2.41, 10.64, 4.08], [4.75, 5.72, 0.67], [12.18, 10.63, 4.16], [6.86, 11.02, 11.63], [7.2, 5.54, 1.44]], "Zr": [[6.95, 6.41, 11.21], [0.82, 8.14, 3.24], [3.32, 9.57, 8.73], [1.23, 7.45, 10.67], [1.81, 4.82, 9.2], [1.37, 2.35, 2.17], [6.54, 3.72, 9.01], [8.16, 7.02, 5.45], [8.92, 8.57, 12.13], [9.59, 5.26, 0.06], [9.32, 5.21, 9.69], [9.42, 12.47, 12.38], [0.89, 12.03, 2.14], [2.16, 3.88, 12.29], [3.93, 7.82, 11.79], [6.05, 0.51, 0.78], [8.59, 11.42, 9.2], [10.66, 6.45, 7.31], [10.51, 12.71, 2.69], [11.36, 6.06, 4.32], [6.29, 8.88, 7.1], [6.89, 3.6, 12.15], [8.89, 4.56, 3.73], [7.8, 10.95, 2.03], [8.45, 1.86, 4.81], [2.92, 0.04, 9.35], [12.14, 4.76, 1.72], [9.9, 2.56, 10.94], [6.27, 8.57, 0.83], [9.16, 1.61, 8.01], [2.25, 5.17, 3.38], [7.61, 11.48, 6.08], [3.09, 0.49, 6.27], [5.97, 8.82, 9.96], [11.63, 7.52, 0.73], [11.78, 3.66, 8.47], [3.46, 0.58, 3.08], [10.98, 10.13, 10.89], [3.7, 7.93, 2.39], [0.47, 1.06, 7.57], [4.43, 2.28, 10.86], [3.29, 8.1, 5.57], [4.59, 10.92, 5.91], [9.48, 9.88, 4.51], [3.78, 10.77, 11.62], [10.9, 10.33, 7.6], [4.33, 2.93, 4.68], [1.31, 3.14, 5.5], [6.11, 1.35, 6.93], [4.32, 3.07, 1.33], [3.56, 2.93, 7.82], [0.97, 6.06, 6.42], [12.23, 4.82, 11.32], [8.95, 2.41, 1.34], [0.92, 2.02, 10.5], [7.23, 0.99, 10.58], [8.82, 8.41, 8.88], [6.14, 9.06, 4.07], [5.6, 5.86, 3.7], [11.35, 0.08, 9.65], [0.32, 8.25, 8.2], [5.66, 11.71, 8.9], [1.37, 9.47, 0.48], [1.76, 6.46, 0.76], [2.83, 0.66, 12.72], [0.94, 10.65, 9.89], [4.47, 10.77, 1.99], [4.13, 6.7, 8.24], [12.74, 12.09, 12.25], [1.13, 10.83, 6.73], [11.8, 2.01, 0.36], [11.52, 2.63, 3.56], [9.03, 7.6, 2.47], [10.62, 0.0, 5.79], [10.78, 10.11, 1.48]]}}, "density": {"method": "The volume that VASP's r²SCAN gave after the learned potential's quench.", "known_error": "Against 31 measured amorphous metals it was 3% high on average, and its root-mean-square error in a change was 9%.", "g_per_cm3": 6.16}, "resistivity": {"method": "Calculated by the Kubo–Greenwood formula, in r²SCAN without spin, by our plane-wave PAW DFT code, at 500 eV on a shifted 3×3×3 mesh. The formula's delta function is broadened to a half-width of 0.1 eV at 1/e of its height. The conductivity is averaged over the axes. The structure is VASP's relaxed one, with no thermal motion, so the temperature enters only by the Fermi function. Spin–orbit coupling, localisation beyond the cell, and a real sample's impurities, voids and surfaces are left out.", "known_error": "It narrowly missed our bar on 93 measured amorphous metals with under 40% of Mn, Fe and Co. It was about 10% low on average, and the root-mean-square error of the logarithm was 26% (32% among films), against 53% for one constant. By a split made afterwards, the 71 that are based on transition metals give 21% against 28%, with 83% of clearly different pairs in the right order, where our bar is 85%. All ten that measure over 300 µΩ cm came out at 0.4 to 0.7 of that. Only one of the 93 held nitrogen, and none was a boride or phosphide of an early transition metal.", "at_300_k_microohm_cm": 157.0, "at_other_broadenings_microohm_cm": {"0.05 eV": 159.0, "0.2 eV": 154.0, "0.4 eV": 149.0}, "notes_on_the_results": {"cautions": ["Among the checked alloys that were calculated at 100 to 200 µΩ cm, one constant did as well as this method (22%), so a small difference from another such alloy may not be real."]}}, "density_of_states": {"method": "Our sums over the same levels, in r²SCAN without spin, by our plane-wave PAW DFT code, each broadened by exp(−x²/s²) with s = 0.15 eV, and counting both spins.", "known_error": "It wasn't checked against measurements. A measured Sommerfeld coefficient is larger than the bare one, by the electrons' coupling to vibrations and spins.", "at_the_fermi_level_per_ev_and_atom": 1.1}, "run_times": ["r²SCAN ground state and Kubo–Greenwood sums in our DFT code (97 atoms): 344 s on 16 vCPUs (AMD EPYC)."]}